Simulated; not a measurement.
{"formula": "CsBiZn2Cl8", "space_group": "R-3", "property": "band gap", "method": {"name": "HSE06, without phonons or spin–orbit coupling, but for the values that name the coupling", "program": "dft", "known_error": "In our tests on 56 compounds of Tl, Pb or Bi, HSE06 without spin–orbit coupling missed the measured gap by 0.5 eV on average, and was usually too wide."}, "notes": ["HSE06's band edges were sought on its k-mesh, at points where the ground state's bands lie at or near their edges, and where its own levels pointed to a narrower gap. So a place that symmetry doesn't fix is usually taken from those bands, and is only rough.", "The change that spin–orbit coupling makes to the gap is from HSE06 made self-consistent with it.", "In our tests on 16 gaps under 4 eV, HSE06 with the coupling was 0.2 eV narrower than measured on average, and it can be 1 eV narrower in an ionic crystal.", "Coordinates of k are in the reciprocal axes of the conventional cell."], "caution": "The crystal's structure or ground state is in some doubt; see the notes after the results.", "structure": {"cell": {"a": 6.408, "c": 27.755}, "sites": [["Cs", "3a", 0, 0, 0], ["Bi", "3b", 0, 0, 0.5], ["Zn", "6c", 0, 0, 0.2532], ["Cl", "6c", 0, 0, 0.3318], ["Cl", "18f", 0.0093, 0.3232, 0.8897]], "relaxed_in": "r²SCAN+rVV10", "starting_structure": "a calculated one from the Alexandria database"}, "values": {"band_gap_eV": 4.54, "gap_type": "indirect", "valence_top_at": "near k = (0.64, −0.32, 0.72)", "conduction_bottom_at": "zone-boundary point k = (0, 0, 1.5)", "least_direct_gap_eV": 4.58, "least_direct_gap_at": "zone-boundary point k = (0, 0, 1.5)", "band_gap_with_spin_orbit_eV": 3.47, "gap_type_with_spin_orbit": "direct, or nearly so", "least_direct_gap_with_spin_orbit_eV": 3.47}, "ground_state": {"method": "r²SCAN+rVV10", "program": "dft", "energy_above_hull_meV_per_atom": 21, "band_gap_eV": 3.77, "band_gap_with_spin_orbit_eV": 2.73, "magnetic_order": "none"}, "notes_on_the_results": {"notes": ["The remaining notes are on the crystal's structure and ground state.", "The crystal's relaxation moved far from the starting structure."]}, "run_times": {"this_property": ["HSE06 single point with band energies, 2 runs (12 atoms): 14 s (16 k-points, bands at 2 k-points) and 21 s (25 k-points, bands at 5 k-points) on 16 vCPUs (Intel Xeon).", "HSE06+SOC single point with band energies (12 atoms, 16 k-points, bands at 2 k-points): 1.7 min on 16 vCPUs (Intel Xeon).", "Together these used 36 vCPU-minutes."]}}